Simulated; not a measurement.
{"formula": "ScTaSi2O8", "space_group": "I-4m2", "property": "lattice thermal conductivity", "of": {"temperature_K": 300}, "method": {"name": "the phonons' Boltzmann equation with three-phonon, four-phonon and isotope scattering, and wave-like tunnelling between branches, on forces from r²SCAN", "program": "The DFT code, phono3py 4.13 and FourPhonon 1.3, with our own scripts for the force constants", "known_error": "In our test of r²SCAN near 300 K on 44 crystals that are bonded in three dimensions, it lay typically 13% above single crystals' measured values and 50% above polycrystals', and one in ten was off by a factor of 2."}, "notes": ["The conductivity is a mean over directions, for the perfect lattice as it is at 0 K, whether or not that survives to this temperature.", "The force constants were fitted to the forces in 118 randomly displaced supercells, with Born charges found by perturbation theory with r²SCAN.", "The strongest bonds set the cubic forces' share, which says little of a loosely held atom.", "The carriers' medians are weighted by the heat that each mode carries, and that of the free path needn't be the product of the other two. These medians follow whichever modes still carry the heat, so more scattering can raise them.", "Branches are counted from the lowest at each wavevector.", "The phonons' mesh has 686 wavevectors, and a listed mode's share of the heat is that of all its equivalent wavevectors together. The modes nearest Γ also stand for the longer waves that the mesh misses, so their shares, and those of the lowest frequencies, depend on the mesh.", "Tunnelling between branches is in the conductivity, and is left out of the shares of the heat and of the medians.", "The crystal is taken as perfectly ordered, and any mixing of its elements on one kind of site, as in a solid solution, would usually lower the conductivity, and greatly if their masses differ widely.", "An element's sites are numbered in the order in which the structure lists them.", "Wavevectors q are in the reciprocal axes of the conventional cell.", "The values leave out spin–orbit coupling.", "The remaining notes are on the crystal's structure and ground state.", "In a wide-gap oxide of Ti, V, Nb, Ta, Mo or W, the gap in r²SCAN is typically 0 to 15% below the measured edge of absorption, by our tests."], "structure": {"cell": {"a": 6.485, "c": 5.909}, "sites": [["Sc", "2a", 0, 0, 0], ["Ta", "2c", 0, 0.5, 0.25], ["Si", "2b", 0, 0, 0.5], ["Si", "2d", 0, 0.5, 0.75], ["O", "8i", 0.1928, 0, 0.6751], ["O", "8i", 0.3187, 0, 0.0613]], "relaxed_in": "r²SCAN", "starting_structure": "a calculated one from the Alexandria database"}, "values": {"conductivity_W_per_m_K": 15, "conductivity_by_axis_W_per_m_K": {"a": 15, "b": 15, "c": 17}, "isotopically_pure_conductivity_W_per_m_K": 16, "conductivity_in_100_nm_grains_W_per_m_K": 9.3, "conductivity_by_axis_within_one_100_nm_grain_W_per_m_K": {"a": 8.8, "b": 8.8, "c": 10}, "frequency_below_which_heat_is_carried_in_100_nm_grains_cm-1": {"50%": 120, "90%": 345}, "percent_of_heat_by_the_lowest_three_branches_in_100_nm_grains": 68, "lattice_thermal_diffusivity_mm2_per_s": 5.9, "isochoric_heat_capacity_MJ_per_m3_K": 2.63, "heat_carriers": {"median_free_path_nm": 54, "median_speed_km_per_s": 4.0, "median_lifetime_ps": 12, "percent_of_heat_capacity_that_carries_half_the_heat": 1.1}, "frequency_below_which_heat_is_carried_cm-1": {"50%": 94, "90%": 255}, "percent_of_heat_by_frequency_cm-1": {"0 to 50": 18, "50 to 100": 37, "100 to 150": 24, "150 to 200": 4, "200 to 250": 6, "250 to 300": 3, "300 to 350": 2, "350 to 400": 2, "over 400": 4}, "percent_of_heat_by_branch": {"1": 35, "2": 24, "3": 22, "4": 2, "5": 2, "6": 3, "7 to 36": 13}, "modes_that_carry_the_most_heat": [{"branch": 1, "at": "q = (1/7, 0, 0)", "equivalent_wavevectors": 4, "frequency_cm-1": 24, "speed_km_per_s": 3.2, "lifetime_ps": 260, "percent_of_heat": 6.0}, {"branch": 3, "at": "q = (1/7, 0, 0)", "equivalent_wavevectors": 4, "frequency_cm-1": 64, "speed_km_per_s": 8.4, "lifetime_ps": 23, "percent_of_heat": 3.6}, {"branch": 3, "at": "q = (1/7, 0, 1/7)", "equivalent_wavevectors": 8, "frequency_cm-1": 94, "speed_km_per_s": 8.0, "lifetime_ps": 14, "percent_of_heat": 3.5}, {"branch": 1, "at": "q = (1/7, 0, 1/7)", "equivalent_wavevectors": 8, "frequency_cm-1": 44, "speed_km_per_s": 4.1, "lifetime_ps": 47, "percent_of_heat": 3.2}, {"branch": 2, "at": "q = (1/7, 0, 0)", "equivalent_wavevectors": 4, "frequency_cm-1": 34, "speed_km_per_s": 4.6, "lifetime_ps": 65, "percent_of_heat": 3.1}, {"branch": 2, "at": "q = (1/7, 0, 1/7)", "equivalent_wavevectors": 8, "frequency_cm-1": 58, "speed_km_per_s": 5.1, "lifetime_ps": 24, "percent_of_heat": 2.6}, {"branch": 3, "at": "q = (1/7, 1/7, 0)", "equivalent_wavevectors": 4, "frequency_cm-1": 77, "speed_km_per_s": 7.0, "lifetime_ps": 27, "percent_of_heat": 2.6}, {"branch": 3, "at": "q = (0, 0, 1/7)", "equivalent_wavevectors": 2, "frequency_cm-1": 76, "speed_km_per_s": 9.1, "lifetime_ps": 25, "percent_of_heat": 2.6}], "heat_capacity_weighted_anharmonic_linewidth_percent_of_frequency": 1.0, "cubic_forces_at_classical_thermal_displacements_percent_of_harmonic": 12, "four_phonon_percent_of_heat_carrying_phonons_scattering": 3, "tunnelling_percent_of_conductivity": 2}, "ground_state": {"method": "r²SCAN", "program": "dft", "energy_above_hull_meV_per_atom": 35, "magnetic_order": "none"}, "notes_on_the_results": {"notes": ["The conductivity would be 3% higher without four-phonon scattering, and 1% higher in the relaxation-time approximation.", "Our own correction for the longest sound waves, which phono3py's mesh samples poorly, gives 14% of the conductivity.", "The grains' walls are taken to scatter every phonon. The conductivity in grains includes 0.35 W/(m K) of tunnelling, which was calculated again with the walls' scattering added to the modes' widths. The values by axis within one grain include tunnelling.", "By the fitted force constants, the lowest optical mode at Γ is 142 cm⁻¹, moving the atoms mostly perpendicular to c, with 100% of its kinetic energy on O (52% on O2 and 48% on O1); and the lowest mode of the waves that double the cell, at the zone-boundary point q = (0, 0, 1), is 101 cm⁻¹, moving the atoms mostly perpendicular to c, with 63% of its kinetic energy on Ta, 17% on O (11% on O2) and 10% on Si. A mode can be low because its atoms are heavy, so these shares needn't show which atom is held most loosely.", "A separate calculation of its harmonic spectrum, by frozen waves, found no imaginary mode at its own wavevectors."]}, "run_times": {"this_property": ["Drawing of randomly displaced supercells: 2 s on 4 vCPUs (Intel Xeon).", "r²SCAN single point, 54 runs: from 5 s (60 atoms, 2×2×2 k-mesh) to 12 s (60 atoms, 12 k-points) on 16 vCPUs, summing to 7.4 min.", "r²SCAN single point, 68 runs: from 10 s (36 atoms, 12 k-points) to 23 s (48 atoms, 9 k-points) on 4 vCPUs, summing to 18 min.", "r²SCAN DFPT permittivity and Born charges with their ground state (12 atoms, 72 k-points, further k-points of its own for the field's response): 20 s on 4 vCPUs (Intel Xeon).", "phono3py and FourPhonon, phonon Boltzmann transport with three-phonon scattering and randomly sampled four-phonon processes, after a fit of force constants to given forces (12 atoms, 686 three-phonon q-points): 3.0 min on 16 vCPUs (AMD EPYC).", "Together these used 4.0 vCPU-hours."]}}